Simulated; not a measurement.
{"formula": "Gd5Si4", "space_group": "Pnma", "property": "Mössbauer parameters", "of": {"nucleus": "155Gd"}, "method": {"name": "r²SCAN", "program": "dft", "known_error": "In our tests its isomer shifts missed 17 measured ones by 0.02 mm/s on average, of a range of 0.7."}, "notes": ["The parameters are for atoms at rest. Velocities are for the γ ray of 86.5 keV. The coupling is eQVzz, for the ground level's tabulated quadrupole moment Q of +1270 mb (Stone, IAEA, INDC(NDS)-0833, 2021). A site's number counts its element's sites in the structure's order.", "The isomer shift is against a source in SmPd₃, from the density at the nucleus by a straight line that is fitted to the measured shifts of 17 sites. Thirteen of those sites are in closely related silicides, and none is in an oxide. In our tests on three metals, Vzz was 0.4 to 1.6 times the measured one.", "Spin–orbit coupling is left out, which can move the gradients at and beside Gd. In our tests it moved some heavy elements' by next to nothing, and Bi's in Bi₂Se₃ by over half.", "The gradients are those of the magnetic state, whose order, uneven filling of the orbitals or slight distortion can give a site a gradient or an asymmetry that the structure's symmetry forbids.", "The remaining notes are on the crystal's structure and ground state.", "r²SCAN can choose the wrong magnetic order in a metal."], "structure": {"cell": {"a": 7.553, "b": 14.767, "c": 7.749}, "sites": [["Gd", "4c", 0.1386, 0.25, 0.008], ["Gd", "8d", 0.0339, 0.5983, 0.6837], ["Gd", "8d", 0.186, 0.6223, 0.1798], ["Si", "4c", 0.0189, 0.25, 0.5961], ["Si", "4c", 0.2518, 0.25, 0.3763], ["Si", "8d", 0.1382, 0.041, 0.9748]], "relaxed_in": "r²SCAN", "starting_structure": "a measured one from the Crystallography Open Database"}, "values": {"sites": {"Gd1": {"isomer_shift_mm_per_s": 0.31, "quadrupole_coupling_mm_per_s": -2.02, "Vzz_1e21_V_per_m2": -4.59, "asymmetry": 0.56, "Vzz_axis": "towards a neighbouring Si"}, "Gd2": {"isomer_shift_mm_per_s": 0.5, "quadrupole_coupling_mm_per_s": 4.99, "Vzz_1e21_V_per_m2": 11.3, "asymmetry": 0.28, "Vzz_axis": "towards a neighbouring Si"}, "Gd3": {"isomer_shift_mm_per_s": 0.4, "quadrupole_coupling_mm_per_s": -2.62, "Vzz_1e21_V_per_m2": -5.96, "asymmetry": 0.8, "Vzz_axis": "towards a neighbouring Si"}}, "mean_isomer_shift_mm_per_s": 0.42}, "ground_state": {"method": "r²SCAN", "program": "dft", "energy_above_hull_meV_per_atom": 0, "magnetic_order": "ferromagnetic"}, "notes_on_the_results": {"notes": ["No hyperfine field is given, since in our tests at Eu and Gd its contact part was 3 to 8 times the whole measured field."]}, "run_times": {"this_property": ["r²SCAN single point with electric field gradients, 2 runs (36 atoms, spin-polarised): 2.7 min (64 k-points) and 5.2 min (144 k-points) on 16 vCPUs (AMD EPYC)."]}}